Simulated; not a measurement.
{"formula": "ScRuAl", "space_group": "Imma", "property": "relaxed structure and formation energy", "method": {"name": "r²SCAN", "program": "dft", "known_error": "On alloys and other crystals with few anions or none in our tests, it missed measured formation enthalpies by 0.05 eV per atom and volumes by 1.5% on average. Its competing phases and elements may have used any of our builds. Put on one zero, their energies agreed within 0.13 meV per atom in nine of ten, but about one magnetic run in fifty ended in another state."}, "notes": ["A learned potential took the relaxation's first steps, and DFT finished it. No distortion of lower symmetry was looked for, except any that an order of spins or orbitals brings, so the crystal may be unstable against one.", "The hull is built from a list of measured and predicted phases of these elements, in the same method. Most of those were relaxed by a learned potential and then loosely by DFT, which in a few left the potential's cell as it was.", "In our tests the cohesive energies of 22 transition metals missed by 0.4 eV per atom on average, and a compound carries its elements' errors in proportion.", "The states at the Fermi level are averaged over about 0.1 eV.", "The formation energy is relative to hcp Sc (ferromagnetic in r²SCAN, unlike the real metal; the moments lower that metal by about 40 meV per Sc atom), hcp Ru and fcc Al."], "caution": "Some of these results are doubtful; see the notes after them.", "values": {"formation_energy_eV_per_atom": -0.652, "energy_above_hull_meV_per_atom": 42, "cohesive_energy_eV_per_atom": 5.29, "band_gap_eV": 0.0, "states_at_fermi_level_per_eV_per_atom": 0.5, "unenhanced_sommerfeld_coefficient_mJ_per_K2_per_mol_of_atoms": 1.18, "density_g_per_cm3": 5.76, "volume_Å3_per_atom": 16.62, "magnetic_order": "antiferromagnetic", "kind_of_order_is_decided_in_this_method": false, "net_moment_μB_per_formula_unit": 0.0, "dimensions_of_bonding": 3, "is_polar": false, "nearest_neighbours_Å": {"Ru–Al": 2.56, "Sc–Ru": 2.77}, "neighbours": {"Sc": "6 Ru (2 at 2.77 and 4 at 3.16 Å), 6 Al (2 at 2.99 and 4 at 3.16 Å) and 4 Sc (2 at 3.01 and 2 at 3.40 Å)", "Ru": "4 Al at 2.56 Å, 6 Sc (2 at 2.77 and 4 at 3.16 Å) and 2 Ru at 2.77 Å [icosahedron]", "Al": "4 Ru at 2.56 Å, 2 Al at 2.66 Å and 6 Sc (2 at 2.99 and 4 at 3.16 Å) [icosahedron]"}, "lowest_mixture_of_other_formulas": [{"formula": "Sc6Ru5Al7", "space_group": "P6_3/mcm", "share_of_atoms": 0.583, "formation_energy_eV_per_atom": -0.714, "structure_is_by_analogy": true}, {"formula": "Sc6Ru5Al", "space_group": "Immm", "share_of_atoms": 0.278, "formation_energy_eV_per_atom": -0.613, "structure_is_from": "Alexandria"}, {"formula": "Ru2Al3", "space_group": "I4/mmm", "share_of_atoms": 0.139, "formation_energy_eV_per_atom": -0.766, "structure_is_from": "the Materials Project"}], "energy_above_that_mixture_meV_per_atom": 42}, "structure": {"cell": {"a": 5.321, "b": 5.544, "c": 6.761}, "sites": [["Sc", "4e", 0, 0.25, 0.6454], ["Ru", "4a", 0, 0, 0], ["Al", "4c", 0.25, 0.25, 0.25]], "relaxed_in": "r²SCAN", "before_relaxation": {"source": "a calculated one from the Alexandria database", "space_group": "Imma", "cell": {"a": 5.334, "b": 5.583, "c": 6.779}, "sites": [["Sc", "4e", 0, 0.25, 0.6446], ["Ru", "4a", 0, 0, 0], ["Al", "4c", 0.25, 0.25, 0.25]]}}, "notes_on_the_results": {"notes": ["Another structure of this formula, one from OQMD in space group I4mm, lies 39 meV per atom below the crystal. That structure has a formation energy of −0.691 eV per atom and 16.3 Å³ per atom, and is listed with 3 atoms in its primitive cell. On its own mesh of k-points, that structure's gap is zero in r²SCAN.", "The magnetic order is undecided, since the lowest states are too close to rank with confidence. DFT often gives a metal weak moments that the real one lacks, so this one's may not be real."]}, "run_times": {"relaxation_and_ground_state": ["The learned potential PET-MAD, first guess at the structure, which DFT may not use (6 atoms): 18 s on 4 vCPUs (AMD EPYC).", "r²SCAN single point, 8 runs: from 8 s (6 atoms, 7×7×7 k-mesh, light settings) to 29 s (6 atoms, 7×7×7 k-mesh, spin-polarised, light settings) on 4 vCPUs (Intel Xeon), summing to 2.2 min.", "r²SCAN single point, 6 runs (spin-polarised): from 5 s (6 atoms, 10×10×10 k-mesh) to 18 s (12 atoms, 192 k-points, light settings) on 16 vCPUs, summing to 64 s.", "r²SCAN relaxation, 3 runs (spin-polarised): from 8 s to 17 s (both of those: 6 atoms, 7×7×7 k-mesh, 7 steps) on 16 vCPUs, summing to 36 s.", "r²SCAN single point with band energies (12 atoms, 504 k-points, bands at 210 k-points, spin-polarised): 12 s on 16 vCPUs (AMD EPYC).", "Together these used 40 vCPU-minutes."]}}